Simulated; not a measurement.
{"formula": "Cs2AgAcI6", "space_group": "P-3m1", "property": "electric field gradients and quadrupole couplings", "method": {"name": "r²SCAN+rVV10", "program": "dft", "known_error": "In our tests on 74 crystals, 83 quadrupole couplings of various elements lay typically 10% from the measured ones, and within 25% four times in five, though small ones can be far off."}, "notes": ["The gradients are for atoms at rest. Vzz is the tensor's principal value of largest size. A coupling is the size of eQVzz/h, for the isotope's tabulated quadrupole moment Q (Stone, IAEA, INDC(NDS)-0833, 2021).", "Spin–orbit coupling is left out, which can move the gradients at and beside I. In our tests it moved some heavy elements' by next to nothing, and Bi's in Bi₂Se₃ by over half.", "We haven't compared a gradient at Ac with measurement, so the known error doesn't cover it.", "The remaining notes are on the crystal's structure and ground state.", "r²SCAN+rVV10 puts Cu's and Ag's filled d levels too high, so such a compound's gap is typically 1 to 2 eV too narrow, and can close."], "caution": "Some of these results are doubtful; see the notes after them.", "values": {"sites": {"Cs": {"Vzz_1e21_V_per_m2": 0.63, "asymmetry": 0.0, "isotope": "133Cs", "quadrupole_coupling_size_MHz": 0.052, "highest_NQR_line_MHz": 0.011}, "Ag": {"Vzz_1e21_V_per_m2": 3.01, "asymmetry": 0.0}, "Ac": {"Vzz_1e21_V_per_m2": -7.24, "asymmetry": 0.0}, "I": {"Vzz_1e21_V_per_m2": 8.75, "asymmetry": 0.87, "Vzz_axis": "towards a neighbouring Ag", "isotope": "127I", "quadrupole_coupling_size_MHz": 146, "highest_NQR_line_MHz": 39.3}}}, "structure": {"cell": {"a": 8.505, "c": 7.231}, "sites": [["Cs", "2d", "1/3", "2/3", 0.2437], ["Ag", "1a", 0, 0, 0], ["Ac", "1b", 0, 0, 0.5], ["I", "6i", 0.1751, 0.8249, 0.7669]], "relaxed_in": "r²SCAN+rVV10", "starting_structure": "a calculated one from the Alexandria database"}, "ground_state": {"method": "r²SCAN+rVV10", "program": "dft", "energy_above_hull_meV_per_atom": 53, "magnetic_order": "none"}, "notes_on_the_results": {"notes": ["By Löwdin's projections, I's p orbital along the axis of Vzz holds 1.75 electrons, and the two across it 1.79 each on average. These counts move charge from anions to cations, so they compare only between sites with like neighbours, and to about 0.03 electron. In our tests an imbalance of under 0.2 electron followed the gradient poorly.", "Where the asymmetry is near 1, Vzz's sign and axis say little."]}, "run_times": {"this_property": ["r²SCAN+rVV10 single point with electric field gradients (10 atoms, 5×5×5 k-mesh): 53 s on 4 vCPUs (Intel Xeon).", "r²SCAN+rVV10 single point (10 atoms, 5×5×5 k-mesh): 72 s on 4 vCPUs (Intel Xeon).", "Together these used 8.3 vCPU-minutes."]}}